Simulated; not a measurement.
{"formula": "Ge", "space_group": "P6_3/mmc", "property": "point defect", "of": {"defect": "Al on Ge's site"}, "method": {"name": "r²SCAN supercell at one k-point, searched from several starting structures in PBEsol, corrected for its size, and set against HSE06's band edges", "program": "VASP 6.6.1, with our DFT code for the band edges and the permittivity, and pydefect 0.10.1 for the correction", "known_error": "Twenty-four acceptors' levels were 0.26 eV from measured ones on average, and mostly too deep; formation energies were 0.5 eV off for Schottky and Frenkel pairs, nearly all in halides, and a like calculation of neutral oxygen vacancies was 0.8 eV off; those tests had no host whose gap r²SCAN closes."}, "notes": ["Only the nearest neighbours are listed, so longer bonds may be left out."], "caution": "Some of these results are doubtful; see the notes after them.", "values": {"host_band_gap_eV": 0.39, "stable_charges": [0, -1], "transition_levels": [{"charges": "0/-1", "above_valence_band_eV": 0.02, "below_conduction_band_eV": 0.37, "kind": "shallow acceptor"}], "formation_energy_with_fermi_level_at_valence_band_top_eV": {"0": 0.1, "-1": 0.12}, "formation_energy_with_fermi_level_in_mid_gap_eV": -0.08, "growth_for_these_energies": {"favours_the_defect": "most", "chemical_potentials_from_elements_at_0_K_eV": {"Al": 0.0, "Ge": 0.0}, "in_equilibrium_with": ["the phases into which the crystal would decompose, in its place", "elemental Al"]}}, "measured": ["Measured on Ge (Fd-3m): defect level above the valence band 0.01 eV (for Al, acceptor, substitutional).", "Measured on Ge (Fd-3m): defect level above the valence band 0.0102 eV (for Al, acceptor, ionization energy).", "Measured on Ge (diamond, Fd-3m): defect level above the valence band 0.0102 eV (for Al, acceptor, substitutional).", "Measured on Ge (Fd-3m): defect level above the valence band 10.8 meV (single crystal, for Al, acceptor)."], "structure": {"cell": {"a": 3.996, "c": 6.603}, "sites": [["Ge", "4f", "1/3", "2/3", 0.063]], "relaxed_in": "r²SCAN", "starting_structure": "a calculated one from the Materials Project"}, "ground_state": {"method": "r²SCAN", "program": "our DFT code", "energy_above_hull_meV_per_atom": 16, "magnetic_order": "none"}, "notes_on_the_results": {"notes": ["Charges from +1 to −1 were calculated, in a supercell of 48 atoms whose images lie 10.4 Å apart. There, at one mean-value k-point, away from Γ, VASP relaxed six defect structures with PBEsol, and then, with r²SCAN, the best at each charge that the defect held. A relaxation stops, often at its first step in the second functional, once it is predicted to gain under 4 meV more in the first or 8 meV in the second, and that gain is counted. One that runs out of steps may have up to 50 meV left. The size correction (after Kumagai and Oba) uses a static permittivity of 13.9 to 15.6 by axis, from our DFT code's perturbation theory with r²SCAN. That functional gives this crystal a direct gap of only 0.10 eV, so the permittivity is a rough one, from a coarse k-mesh that avoids the points of high symmetry.", "Aligned by the mean electrostatic potential, HSE06's valence-band top lies 0.11 eV below r²SCAN's, and its conduction-band bottom 0.17 eV above r²SCAN's, whose gap is 0.11 eV with the supercell's settings. Unless it is said below, a deep level stays put while those edges move, so its depth changes by that edge's shift.", "The level (0/−1) is shallow: no deeper state of its hole was found by a search that began in PBEsol, and a hydrogen-like model with a calculated band mass of 0.28 free-electron masses binds it by roughly 0.018 eV.", "At a charge of −1, it has 4 Ge at 2.45 Å, where Ge had 4 Ge at 2.46 Å.", "These energies put the crystal 16 meV per atom above its competing phases of other formulas, which is within the functional's error, so it is taken as level with them, which narrows the chemical potentials' range or fixes them.", "With the Fermi level less than 0.27 eV below the conduction-band bottom its energy is below zero, so it would form until it had pushed the Fermi level back.", "The remaining notes are on the crystal's structure and ground state.", "Another structure of this formula, a measured one (COD 9011999) in space group Fd-3m, lies 15 meV per atom below the crystal.", "In r²SCAN, a gap as narrow as this crystal's is often half the real one, or less."]}, "run_times": {"this_property": ["Our DFT code, r²SCAN single point, 2 runs (4 atoms): 5 s (144 k-points) and 12 s (2,890 k-points) on 4 vCPUs (AMD EPYC).", "Our DFT code, HSE06 single point with band energies, 3 runs (4 atoms, 196 k-points): from 17 s (bands at 1 k-point) to 19 s (bands at 3 k-points) on 16 vCPUs (AMD EPYC), summing to 55 s.", "Our DFT code, r²SCAN single point with band energies (4 atoms, 320 k-points, bands at 4 k-points): 4 s on 4 vCPUs (AMD EPYC).", "Our DFT code, r²SCAN DFPT permittivity and Born charges with their ground state (4 atoms, 144 k-points): 2.2 min on 4 vCPUs (AMD EPYC).", "Our DFT code, r²SCAN DFPT Γ-point phonons with their ground state (4 atoms, 144 k-points): 3.0 min on 4 vCPUs (AMD EPYC).", "pydefect, finite-size charge corrections, 5 runs: 2 s each on 4 vCPUs (AMD EPYC), summing to 10 s.", "Its runs, timed or not, include those on the perfect crystal, and any on an element, but not those behind its hull of competing phases."]}}